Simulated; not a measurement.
{"formula": "BaRuGaP", "space_group": "P4/nmm", "property": "plasma frequency and Fermi velocity", "method": {"name": "r²SCAN", "program": "The DFT code and BoltzTraP2 26.3.1", "known_error": "In our tests on 28 metals, its plasma frequencies missed the measured ones by 13% in the median and were mostly too high, most of all in the magnets Fe and FeSn, at 1.7 and 2.6 times the measured."}, "notes": ["BoltzTraP2 interpolated the bands from 4608 irreducible k-points. The sums over the Fermi surface are at 300 K, without spin–orbit coupling. The plasma frequency is Drude's, unscreened. All electrons are taken to have one mean free path λ, which isn't calculated. Correlations that make electrons heavier are left out."], "values": {"plasma_frequency_eV": 4.61, "rms_fermi_velocity_1e5_m_per_s": 7.72, "resistivity_times_mean_free_path_1e-16_ohm_m2": 20.6, "lowest_plasma_frequency_eV": 1.02, "highest_plasma_frequency_eV": 5.6, "resistivity_times_mean_free_path_along_best_axis_1e-16_ohm_m2": 14.1, "resistivity_times_mean_free_path_along_worst_axis_1e-16_ohm_m2": 228}, "structure": {"origin_choice": 2, "cell": {"a": 3.998, "c": 12.065}, "sites": [["Ba", "2c", 0.25, 0.25, 0.2438], ["Ru", "2a", 0.75, 0.25, 0], ["Ga", "2b", 0.75, 0.25, 0.5], ["P", "2c", 0.25, 0.25, 0.903]], "relaxed_in": "r²SCAN", "starting_structure": "a calculated one from the Alexandria database"}, "ground_state": {"method": "r²SCAN", "program": "dft", "energy_above_hull_meV_per_atom": 123, "magnetic_order": "none"}, "notes_on_the_results": {"notes": ["The plasma frequency is 5.60 eV in the ab plane and 1.02 along c, with a root mean square of 4.61. On their own k-mesh, these sums have 0.33 states per eV and atom at the Fermi level.", "The resistivity times λ is 14.1 × 10⁻¹⁶ Ω m² in the ab plane and 228 along c, with a harmonic mean of 20.6."]}, "run_times": {"this_property": ["r²SCAN single point with band energies (8 atoms, 256 k-points, bands at 50 k-points): 15 s on 4 vCPUs (AMD EPYC).", "r²SCAN single point with band energies, 12 runs (8 atoms, 256 k-points): from 7 s (bands at 126 k-points) to 33 s (bands at 1,734 k-points) on 16 vCPUs (AMD EPYC), summing to 3.3 min.", "BoltzTraP2, band interpolation and Boltzmann transport, 5 runs (8 atoms): from 7 s (8 bands, 50 irreducible k-points) to 37 s (9 bands, 1,734 irreducible k-points) on 4 vCPUs (Intel Xeon), summing to 74 s.", "BoltzTraP2, band interpolation and Boltzmann transport (8 atoms, 9 bands, 4,608 irreducible k-points): 1.7 min on 32 vCPUs (Intel Xeon).", "Together these used 1.9 vCPU-hours."]}}